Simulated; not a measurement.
{"formula": "K2MgRh2O6", "space_group": "R-3", "property": "Bader charges", "method": {"name": "r²SCAN, with Bader's analysis of the density", "program": "our DFT code", "known_error": "In our tests on over 100 crystals, our DFT code's and VASP's mean charges of an element differed by 0.01 e in the median, and by about 0.3 e at most, in perchlorates, where our DFT code's match a calculation with all the electrons."}, "notes": ["A Bader charge is not an oxidation state: in a salt it's usually smaller, and in an alloy it also counts how the atoms share the space.", "Our own script averages the atoms' charges, and gives any maximum of the density on a bond between two like atoms of a non-metal or metalloid to those atoms.", "Electrons between the atoms, as in an electride, count as an atom's unless the density has a maximum there.", "The remaining notes are on the crystal's structure and ground state.", "Without a U, r²SCAN can turn an insulating oxide or halide with moments into a metal.", "r²SCAN can give a metal moments that are too large, or that the real one lacks, and can choose the wrong order."], "caution": "The crystal's structure or ground state is in some doubt; see the notes after the results.", "values": {"mean_charges_e": {"K": 0.85, "Mg": 1.74, "Rh": 1.58, "O": -1.1}, "mean_basin_volumes_Å3": {"K": 18.2, "Mg": 4.6, "Rh": 11.1, "O": 13.7}}, "structure": {"cell": {"a": 5.244, "c": 18.683}, "sites": [["K", "6c", 0, 0, 0.1657], ["Mg", "3a", 0, 0, 0], ["Rh", "6c", 0, 0, 0.3353], ["O", "18f", 0.0047, 0.3469, 0.9441]], "relaxed_in": "r²SCAN", "starting_structure": "a calculated one, made by putting other elements into a structure from the Materials Project or the Crystallography Open Database and relaxing it with the learned potential PET-OMat"}, "ground_state": {"method": "r²SCAN", "program": "our DFT code", "energy_above_hull_meV_per_atom": 48, "magnetic_order": "ferromagnetic", "kind_of_order_is_decided_in_this_method": false}, "notes_on_the_results": {"notes": ["The remaining notes are on the crystal's structure and ground state.", "The magnetic order is undecided, since the lowest states are too close to rank with confidence.", "The Rh ions lie on a symmetry axis and, by a rough count from the net moment, may have their d level partly filled. Uniform strains that split it led to no clearly lower state, but no run started from a Jahn–Teller distortion that alternates from ion to ion. So r²SCAN could have missed a gap that needs such a distortion, or an order of the orbitals or charges.", "The ground state leaves out spin–orbit coupling, which is strong on Rh, and can change or remove the moments, and with them the order and any gap."]}, "run_times": {"this_property": ["Our DFT code, r²SCAN single point with Bader charges (11 atoms, 864 k-points, spin-polarised): 48 s on 16 vCPUs (Intel Xeon)."]}}